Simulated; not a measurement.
{"formula": "Zr3N2", "space_group": "R-3c", "property": "orbital make-up of the electronic states", "method": {"name": "r²SCAN, with Löwdin's projections of the states", "program": "our DFT code", "known_error": "In our tests on 61 crystals, our DFT code and VASP agreed within 0.05 eV on a centre and 1 point on a share nine times in ten, but another choice of orbitals often changes a share by 10 to 60% of itself, and typically moves a centre by 0.1 eV, or by 0.3 for an early metal's d and 0.7 for a metal's p."}, "notes": ["Our DFT code projects the states on free atoms' orbitals, made orthogonal by Löwdin's method, and our own script averages over energy, so counts and shares are approximate.", "A shell's centre is the mean energy of the middle 80% of its filled states, over all its element's atoms, and its marks are the means around their 10% and 90% points. Its count includes its share of the bonds, so a formally empty shell has one too.", "What a shell has below the lowest energy that is counted, as in the 2s bands of N, O and F, is left out, so its count can be short.", "Energies are from the Fermi level, and states are counted down to −12 eV. A shell may have gaps between its marks, so its centre is a mean and needn't be a level. Weight in a distant band can pull a mark far out, and the centre too.", "Densities of states are of both spins, and are converged to about 5%, except beside narrow peaks and in dips. Those at the Fermi level are averaged over about 0.1 eV, so beside a steep edge they take in its tail.", "The rest of the states lies in shells that aren't named, such as most elements' outer s, or in no orbital, as between the atoms. Most metals' empty p shells aren't projected on, so their neighbours' counts and shares take in part of that weight."], "values": {"filled_shells": {"Zr 4d": {"electrons_per_atom": 2.7, "centre_eV": -2.38, "lower_mark_eV": -5.5, "upper_mark_eV": -0.3}, "N 2p": {"electrons_per_atom": 4.1, "centre_eV": -4.54, "lower_mark_eV": -5.8, "upper_mark_eV": -3.2}}, "states_at_the_fermi_level_per_eV_per_atom": 0.38, "mean_states_per_eV_per_atom_in_ranges_from_the_fermi_level": {"−1.5 to 0 eV": 0.64, "−0.3 to 0 eV": 0.63, "0 to 0.3 eV": 0.28, "0 to 1.5 eV": 0.32}, "shares_at_the_fermi_level_percent": {"Zr 4d": 80, "N 2p": 9, "the rest": 11}, "states_at_the_fermi_level_per_eV_per_atom_of_its_element": {"Zr 4d": 0.51, "N 2p": 0.084}}, "structure": {"cell": {"a": 5.646, "c": 15.712}, "sites": [["Zr", "18e", 0.3252, 0, 0.25], ["N", "12c", 0, 0, 0.1615]], "relaxed_in": "r²SCAN", "starting_structure": "a calculated one from the Materials Project"}, "ground_state": {"method": "r²SCAN", "program": "our DFT code", "energy_above_hull_meV_per_atom": 31, "magnetic_order": "none"}, "notes_on_the_results": {"notes": ["Within 1.5 eV of the Fermi level the density of states, per eV and atom and averaged over about 0.1 eV, is highest (0.82) at −0.30 eV. It stays above half of that from −1.63 to −0.03 eV, which reaches beyond those 1.5 eV. Within 1.5 eV of the Fermi level it is lowest (0.16) at +1.25 eV.", "The remaining notes are on the crystal's structure and ground state.", "Another structure of this formula, one built by analogy with a form of Hf₃N₂, in space group R-3m, lies 16 meV per atom below the crystal."]}, "run_times": {"this_property": ["Our DFT code, r²SCAN single point with density of states (10 atoms, 8×8×8 k-mesh, 14×14×14 k-mesh for the density of states): 18 s on 16 vCPUs (AMD EPYC)."]}}